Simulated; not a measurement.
{"formula": "SrZn6Si2", "space_group": "P4/mmm", "property": "optical response and colour of a metal", "method": {"name": "r²SCAN", "program": "dft", "known_error": "In our tests on 21 metals, its reflectance near 633 nm missed the measured one by 4 percentage points in the median, but by 19 to 28 in copper, TiN and AuAl₂, and in an earlier test by 38 in VN."}, "notes": ["The spectrum is that of independent particles, without local fields or spin–orbit coupling. The free electrons' damping isn't calculated, but taken as 0.1 eV. The transitions between bands are smeared by 0.1 eV, and their lifetimes, which would smooth peaks and dips, are left out.", "A reflectance is a flat surface's at normal incidence, and the colour is that of its mirror reflection in daylight. They and ε are means over polarisations. The film is free-standing and has that mean ε, and the sunlight is AM1.5G. The sphere is far smaller than the wavelength, and a value for a range is a mean over photon energy.", "The lowest plasmon is taken as the first energy at which ε₁ rises through zero with an ε₂ under 2, or under 5 if that zero is sharp. The strongest peak of energy loss can lie far higher. Over 8 eV ε₁ often grazes zero, so the plasmon can be many eV wide, and another zero could have counted. Its energy hasn't been tested against measurement."], "values": {"unscreened_plasma_energy_of_free_electrons_eV": 5.58, "least_unscreened_plasma_energy_over_polarisations_eV": 5.3, "polarisation_of_plasmon_and_onset": "along c", "lowest_plasmon_eV": 13.17, "interband_onset_eV": null, "reflectance_percent": {"450 nm": 64, "550 nm": 61, "633 nm": 63, "650 nm": 63}, "permittivity_at_633_nm": {"ε1": -6.8, "ε2": 29}, "interband_ε2": {"0.5 eV": 48, "0.75 eV": 37, "1 eV": 42, "1.25 eV": 37, "1.5 eV": 32, "2 eV": 28, "3 eV": 23, "5 eV": 4.2}, "plasmonic_quality_−ε1/ε2_at_633_nm": 0.23, "colour_CIELAB": {"L*": 83, "a*": 2, "b*": -2, "C*": 3}, "sunlight_absorbed_by_an_opaque_piece_percent": 35, "daylight_through_a_10_nm_film_percent": 16, "width_of_hyperbolic_range_eV": 0.0, "absorption_of_a_small_sphere_in_water_um2_per_um3": {"400 to 700 nm": 9.1, "700 to 1350 nm": 4.2}, "mean_interband_ε2_from_800_to_2500_nm": 38}, "structure": {"cell": {"a": 4.115, "c": 8.972}, "sites": [["Sr", "1a", 0, 0, 0], ["Zn", "1b", 0, 0, 0.5], ["Zn", "1d", 0.5, 0.5, 0.5], ["Zn", "4i", 0, 0.5, 0.3031], ["Si", "2h", 0.5, 0.5, 0.1422]], "relaxed_in": "r²SCAN", "starting_structure": "a calculated one from the Alexandria database"}, "ground_state": {"method": "r²SCAN", "program": "dft", "energy_above_hull_meV_per_atom": 112, "magnetic_order": "none"}, "notes_on_the_results": {"notes": ["The free electrons' plasma energy is 5.58 eV (5.3 across c and 6.1 along c). The plasmon is given for light polarised along c, where the crystal conducts best. That polarisation's ε₁ first rises through zero at 0.80 eV, but with an ε₂ of 52 that is too damped to count as a plasmon. The lowest zero that is sharp, or has little loss, is the plasmon at 13.17 eV.", "For light polarised along c, the ε₂ of the transitions between bands is already over 1 at 0.3 eV, the lowest energy that is looked at, so no onset is given. A clear window, in which it stays under 1 just above the plasmon, is looked for only where the plasmon lies under 5 eV.", "At 633 nm, by axis, ε is 1.5 + 26i across c and −23 + 36i along c. Depending on the polarisation, it reflects 57% across c and 75% along c, a contrast of 18 points.", "Between 0.5 and 5 eV, a small sphere of it in water absorbs with its most prominent peak at 1.36 eV, where its cross-section for each volume is 5.4 μm² per μm³ and ε is 1.1 + 20i for the polarisation that absorbs most. By 5 eV that cross-section has risen further, to 62. The sphere's plasmon needs ε₁ near −3.5 and a small ε₂.", "From 1.35 eV to 2.64 eV, ε₁ is negative for one polarisation and positive for another, and that is the widest of several such stretches. But to count as hyperbolic it has to be larger in size than ε₂ in both, and no such range is 0.05 eV wide. Within that stretch it comes nearest at 1.59 eV, where ε is 8.2 + 27i across c and −15 + 52i along c."]}, "run_times": {"this_property": ["r²SCAN single point with independent-particle optics (9 atoms, 384 k-points, 192-point k-mesh for the optics, 98 bands, k·p interpolation between the k-points): 53 s on 4 vCPUs (Intel Xeon)."]}}